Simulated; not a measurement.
{"formula": "Zn3In2Ga4", "space_group": "Fmmm", "property": "orbital make-up of the electronic states", "method": {"name": "r²SCAN, with Löwdin's projections of the states", "program": "our DFT code", "known_error": "In our tests on 61 crystals, our DFT code and VASP agreed within 0.05 eV on a centre and 1 point on a share nine times in ten, but another choice of orbitals often changes a share by 10 to 60% of itself, and typically moves a centre by 0.1 eV, or by 0.3 for an early metal's d and 0.7 for a metal's p."}, "notes": ["Our DFT code projects the states on free atoms' orbitals, made orthogonal by Löwdin's method, and our own script averages over energy, so counts and shares are approximate.", "A shell's centre is the mean energy of the middle 80% of its filled states, over all its element's atoms, and its marks are the means around their 10% and 90% points. Its count includes its share of the bonds, so a formally empty shell has one too.", "In our tests against measurement (in arXiv:1505.05245 and arXiv:2007.11150), r²SCAN put the d states of Zn and Cd 1.6 to 3.2 eV too high.", "Energies are from the Fermi level, and states are counted down to −17 eV. A shell may have gaps between its marks, so its centre is a mean and needn't be a level. Weight in a distant band can pull a mark far out, and the centre too.", "Densities of states are of both spins, and are converged to about 5%, except beside narrow peaks and in dips. Those at the Fermi level are averaged over about 0.1 eV, so beside a steep edge they take in its tail.", "The rest of the states lies in shells that aren't named, such as most elements' outer s, or in no orbital, as between the atoms. Most metals' empty p shells aren't projected on, so their neighbours' counts and shares take in part of that weight.", "These states are calculated without spin–orbit coupling, which would split In 5p."], "values": {"filled_shells": {"Zn 3d": {"electrons_per_atom": 10.0, "centre_eV": -7.82, "lower_mark_eV": -8.4, "upper_mark_eV": -7.4}, "In 5s": {"electrons_per_atom": 1.3, "centre_eV": -4.87, "lower_mark_eV": -9.0, "upper_mark_eV": -1.1}, "In 5p": {"electrons_per_atom": 2.0, "centre_eV": -3.89, "lower_mark_eV": -8.7, "upper_mark_eV": -0.7}, "Ga 4s": {"electrons_per_atom": 1.3, "centre_eV": -5.66, "lower_mark_eV": -9.9, "upper_mark_eV": -1.3}, "Ga 4p": {"electrons_per_atom": 2.2, "centre_eV": -3.98, "lower_mark_eV": -8.6, "upper_mark_eV": -0.7}}, "states_at_the_fermi_level_per_eV_per_atom": 0.34, "mean_states_per_eV_per_atom_in_ranges_from_the_fermi_level": {"−1.5 to 0 eV": 0.35, "−0.3 to 0 eV": 0.33, "0 to 0.3 eV": 0.35, "0 to 1.5 eV": 0.37}, "shares_at_the_fermi_level_percent": {"Ga 4p": 41, "In 5p": 18, "Ga 4s": 14, "In 5s": 8, "Zn 3d": 1, "the rest": 17}, "states_at_the_fermi_level_per_eV_per_atom_of_its_element": {"Zn 3d": 0.009, "In 5s": 0.12, "In 5p": 0.28, "Ga 4s": 0.1, "Ga 4p": 0.31}}, "structure": {"cell": {"a": 4.84, "b": 11.873, "c": 11.969}, "sites": [["Zn", "4a", 0, 0, 0], ["Zn", "8e", 0.25, 0.25, 0], ["In", "8i", 0, 0, 0.3676], ["Ga", "16m", 0, 0.1624, 0.1803]], "relaxed_in": "r²SCAN", "starting_structure": "a calculated one from the Alexandria database"}, "ground_state": {"method": "r²SCAN", "program": "our DFT code", "energy_above_hull_meV_per_atom": 125, "magnetic_order": "none"}, "notes_on_the_results": {"notes": ["Within 1.5 eV of the Fermi level the density of states, per eV and atom and averaged over about 0.1 eV, is highest (0.41) at +0.85 eV. Within 1.5 eV of the Fermi level it is lowest (0.31) at −0.55 eV."]}, "run_times": {"this_property": ["Our DFT code, r²SCAN single point with density of states (9 atoms, 9×9×9 k-mesh, 16×16×16 k-mesh for the density of states): 36 s on 16 vCPUs (AMD EPYC)."]}}